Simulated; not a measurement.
{"formula": "Ni3PtCu", "space_group": "C2/m", "property": "magnetic ground state among collinear orders", "method": {"name": "r²SCAN", "program": "dft", "known_error": "On metals of V to Ni other than oxides and halides in our tests, it told rightly whether a magnet has a net moment or is an antiferromagnet in 82 of 96, made strong magnets' net moments 14% too large on average, and gave moments to 13 of 22 that have no magnetic order. Its competing phases and elements may have used any of our builds. Put on one zero, their energies agreed within 0.13 meV per atom in nine of ten, but about one magnetic run in fifty ended in another state."}, "notes": ["The moments are spins alone, and a site's is that within a sphere whose radius is about 0.4 of its atom's shortest bond.", "A label such as Ni1 counts that element's sites, in the structure's order.", "The values with spin–orbit coupling rest on a further run, with no atom moved and the spins started along c. All the others leave it out.", "Moments that are too large can reverse the polarisation's sign, as they do in iron.", "In our tests r²SCAN made most magnetic metals' net moments too large, a few by over half. A weak moment can be several times too large, and even a large one may not be real."], "caution": "Some of these results are doubtful; see the notes after them.", "values": {"magnetic_order": "ferromagnetic", "kind_of_order_is_decided_in_this_method": true, "net_moment_μB_per_formula_unit": 2.22, "magnetisation_T": 0.43, "site_moments_μB": {"Ni1": 0.68, "Ni2": 0.74, "Pt": 0.26}, "spin_polarisation_at_fermi_level_percent": -64, "with_spin_orbit": {"sizes_of_spin_moments_μB": {"Ni": 0.71, "Pt": 0.25}, "net_spin_moment_μB_per_formula_unit": 2.19}, "without_it_on_the_same_k_points": {"sizes_of_spin_moments_μB": {"Ni": 0.73, "Pt": 0.26}, "net_spin_moment_μB_per_formula_unit": 2.26}, "list_of_orders": [{"order": "parallel spins", "energy_meV_per_magnetic_atom": 0}, {"order": "spins opposed in none of the Ni2–Ni2 pairs at 2.32 Å, half of the Ni1–Ni2 pairs at 2.41 Å, none of the Ni2–Ni2 pairs at 2.49 Å and none at 5.51 Å", "energy_meV_per_magnetic_atom": 30}, {"order": "spins opposed in half of the Ni2–Ni2 pairs at 2.32 Å, none of the Ni1–Ni2 pairs at 2.41 Å, none of the Ni2–Ni2 pairs at 2.49 Å and none at 5.51 Å", "energy_meV_per_magnetic_atom": 43}, {"order": "spins opposed in all of the Ni2–Ni2 pairs at 2.32 Å, none of the Ni1–Ni2 pairs at 2.41 Å, none of the Ni2–Ni2 pairs at 2.49 Å and all at 5.51 Å (0.6 μB on Ni)", "energy_meV_per_magnetic_atom": 45}]}, "structure": {"cell": {"a": 7.786, "b": 5.018, "c": 6.385, "beta": 107.82}, "sites": [["Ni", "4e", 0.25, 0.25, 0], ["Ni", "8j", 0.1512, 0.2485, 0.604], ["Pt", "4i", 0.4456, 0, 0.7823], ["Cu", "4i", 0.0522, 0, 0.2115]], "relaxed_in": "r²SCAN", "starting_structure": "a calculated one from the Alexandria database"}, "ground_state": {"method": "r²SCAN", "program": "dft", "energy_above_hull_meV_per_atom": 113}, "notes_on_the_results": {"notes": ["By their coarse meshes of k-points, the list's energies can be several meV off.", "The polarisation is averaged over about 0.1 eV, and is negative since it favours the minority spin.", "This is the lowest state found from 17 collinear starts. The list's distances and energies, per Ni, are from rougher runs with fewer k-points, on the structure relaxed from parallel spins. With the two compared states relaxed and with the full k-points, the best other state lies 29 meV per Ni higher. The list leaves out further states, from +44 up."]}}